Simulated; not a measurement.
{"formula": "Bi2WO6", "space_group": "C2/m", "property": "orbital make-up of the electronic states", "method": {"name": "r²SCAN, with Löwdin's projections of the states", "program": "our DFT code", "known_error": "In our tests on 61 crystals, our DFT code and VASP agreed within 0.05 eV on a centre and 1 point on a share nine times in ten, but another choice of orbitals often changes a share by 10 to 60% of itself, and typically moves a centre by 0.1 eV, or by 0.3 for an early metal's d and 0.7 for a metal's p."}, "notes": ["Our DFT code projects the states on free atoms' orbitals, made orthogonal by Löwdin's method, and our own script averages over energy, so counts and shares are approximate.", "A shell's centre is the mean energy of the middle 80% of its filled states, over all its element's atoms, and its marks are the means around their 10% and 90% points. Its count includes its share of the bonds, so a formally empty shell has one too.", "What a shell has below the lowest energy that is counted, as in the 2s bands of N, O and F, is left out, so its count can be short.", "Energies are from the valence-band top, and states are counted down to −12 eV, or −17 for Bi 6s. A shell may have gaps between its marks, so its centre is a mean and needn't be a level. Weight in a distant band can pull a mark far out, and the centre too.", "The shares of the highest filled and the lowest empty state are means over any states that are degenerate with them. Those within 0.3 eV can differ, since a flatter band nearby can outweigh that state.", "The rest of the states lies in shells that aren't named, such as most elements' outer s, or in no orbital, as between the atoms. Most metals' empty p shells aren't projected on, so their neighbours' counts and shares take in part of that weight.", "These states are calculated without spin–orbit coupling, which would split Bi 6p and W 5d.", "The remaining notes are on the crystal's structure and ground state.", "A real form can lie above another if it is made at high pressure or temperature. DFT can also misrank two forms, as r²SCAN puts rutile above anatase, and hcp Co above bcc.", "With spin–orbit coupling a gap in r²SCAN is usually too narrow, so it needn't be nearer the real one than the gap without."], "caution": "The crystal's structure or ground state is in some doubt; see the notes after the results.", "values": {"filled_shells": {"Bi 6s": {"electrons_per_atom": 1.8, "centre_eV": -8.26, "lower_mark_eV": -10.0, "upper_mark_eV": -0.9}, "Bi 6p": {"electrons_per_atom": 1.2, "centre_eV": -3.7, "lower_mark_eV": -5.5, "upper_mark_eV": -1.6}, "W 5d": {"electrons_per_atom": 3.1, "centre_eV": -4.65, "lower_mark_eV": -6.4, "upper_mark_eV": -2.7}, "O 2p": {"electrons_per_atom": 4.9, "centre_eV": -2.83, "lower_mark_eV": -5.7, "upper_mark_eV": -0.9}}, "shares_within_0.3_eV_of_the_valence_band_top_percent": {"O 2p": 81, "Bi 6s": 14, "Bi 6p": 2, "W 5d": 1, "the rest": 2}, "shares_within_0.3_eV_of_the_conduction_band_bottom_percent": {"W 5d": 68, "O 2p": 22, "Bi 6p": 7, "the rest": 3}, "shares_of_the_highest_filled_state_percent": {"O 2p": 84, "Bi 6s": 13, "Bi 6p": 2, "W 5d": 1, "the rest": 1}, "shares_of_the_lowest_empty_state_percent": {"W 5d": 72, "O 2p": 20, "Bi 6p": 7, "the rest": 1}}, "structure": {"cell": {"a": 16.207, "b": 3.809, "c": 8.246, "beta": 102.11}, "sites": [["Bi", "4i", 0.167, 0, 0.0697], ["Bi", "4i", 0.1799, 0, 0.6035], ["W", "4i", 0.4967, 0, 0.2961], ["O", "4i", 0.0062, 0, 0.6852], ["O", "4i", 0.2318, 0, 0.3647], ["O", "4i", 0.2526, 0, 0.8819], ["O", "4i", 0.3917, 0, 0.1614], ["O", "4i", 0.422, 0, 0.4898], ["O", "4i", 0.4288, 0, 0.8328]], "relaxed_in": "r²SCAN", "starting_structure": "a calculated one from the Materials Project"}, "ground_state": {"method": "r²SCAN", "program": "our DFT code", "energy_above_hull_meV_per_atom": 22, "magnetic_order": "none"}, "notes_on_the_results": {"notes": ["The remaining notes are on the crystal's structure and ground state.", "The crystal lies 22 meV per atom above another structure of this formula, a measured one (COD 2108252) in space group Pca2_1.", "Without spin–orbit coupling, a wide gap in r²SCAN of an oxide of Bi is typically within about 10% of the measured edge of absorption."]}, "run_times": {"this_property": ["Our DFT code, r²SCAN single point with density of states (18 atoms, 147 k-points, 1,575-point k-mesh for the density of states): 53 s on 16 vCPUs (AMD EPYC)."]}}